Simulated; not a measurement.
{"material": "amorphous Si₆₅Al₃₅ oxide", "family": "silicate glasses and oxynitrides", "design": {"base": "Si", "second": "Al", "second_percent": 35, "third": null, "third_percent": 0, "fourth": null, "fourth_percent": 0, "nitrogen": 0}, "nominal_atomic_percent": {"Al": 12.39, "O": 64.6, "Si": 23.01}, "method": "One cell of this glass, which learned potentials quenched from the melt and DFT then relaxed. One cell's values scatter about the glass's. Springs kept the hot anions from pairing. So fast a quench leaves more disorder than a real glass has, and the composition may really crystallise or unmix. VASP then calculated the cells in r²SCAN+rVV10 at one k-point, without spin. A cell counts as relaxed if no force is over 0.15 eV/Å. A learned potential proposes how the ions follow a strain or a field, and directions in which it slides are pinned. That can leave one cell's modulus a fifth too high. The moduli are Voigt's averages, an upper bound. Neighbours are counted within 1.32 times the cation's usual distance to its three nearest anions, and their means are over the cations. The mean bond length averages each kind of bond's median. The formation energy is from the elements' crystals and molecules, whose runs had their own cutoff and k-meshes, with no correction. The electrons' responses are plain r²SCAN's. The spectrum is of independent electrons on a finer mesh, with the empty bands raised by HSE06's shift. Tauc's line is fitted where α is 30,000 to 200,000 per cm, and no gap is given where it ends well below the cells' lowest transitions. The index is at 633 nm, from ε∞ in a finite field, with that spectrum's dispersion.", "check_against_measurements": {"summary": "Against measurements on dense films and bulk glasses of oxides and oxynitrides, this method's mean error, and its root-mean-square error in a change, were: density 1% low and 5% (45 cases); Young's modulus 18% low and 21% (29 cases); index 1% high and 3% (34 cases); dielectric constant κ 3% low and 37% (76 cases); Tauc gap 13% low and 23% (31 cases, and 1 with no value). Over amorphous materials of all sorts, they were 1% high and 2% for 50 bond lengths, and 1% high and 13% for 53 coordination numbers. No formation energy or thermal conductivity was compared.", "properties": {"density": {"bar": "met", "least_change_taken_as_resolved": "12%"}, "Young's modulus": {"bar": "missed, with an error in a change of 21% (23% among films), against a bar of 11% and 64% for predicting no change", "least_change_taken_as_resolved": "26%"}, "refractive index": {"bar": "missed, with an error in a change of 4.1% among films, against a bar of 3.5% and 19% for predicting no change", "least_change_taken_as_resolved": "7%"}, "dielectric constant κ": {"bar": "missed, with an error in a change of 37% (45% among films), against a bar of 15% and 90% for predicting no change", "least_change_taken_as_resolved": "57%"}, "Tauc gap": {"bar": "missed, with an error in a change of 23%, against a bar of 9% and 39% for predicting no change", "least_change_taken_as_resolved": "26%"}, "mean bond length": {"bar": "missed, with an error in a change of 2.7% among films, against a bar of 2% and 22% for predicting no change", "least_change_taken_as_resolved": "4%"}, "mean coordination number": {"bar": "missed, with an error in a change of 13% (15% among films), against a bar of 10% and 69% for predicting no change", "least_change_taken_as_resolved": "17%"}}}, "atoms_in_the_cell": {"Al": 12, "O": 64, "Si": 23}, "density_g_per_cm3": 2.353, "youngs_modulus_gpa": 85.048, "mean_coordination": 4.029, "mean_bond_length_angstrom": 1.666, "formation_energy_ev_per_atom": -3.001, "static_dielectric_constant": 4.575, "refractive_index": 1.502, "tauc_gap_ev": 6.318, "bulk_modulus_gpa": 58.16, "shear_modulus_gpa": 33.849, "electronic_dielectric_constant": 2.23, "hse06_gap_between_levels_at_gamma_ev": 5.592, "failures": [], "structure_from_the_learned_potential": {"cubic_cell_side_angstrom": 11.21, "positions_angstrom": {"Al": [[6.095, 0.55, 7.62], [6.712, 4.411, 3.019], [7.425, 10.47, 10.415], [7.704, 10.009, 5.274], [5.193, 9.879, 4.999], [6.765, 9.772, 2.238], [2.488, 7.033, 1.636], [2.974, 1.635, 8.087], [1.488, 5.725, 10.038], [3.27, 11.134, 3.447], [3.297, 7.631, 9.66], [10.536, 9.146, 6.163]], "O": [[8.448, 0.64, 10.245], [6.219, 10.648, 9.094], [6.137, 8.302, 1.562], [8.369, 6.97, 8.25], [8.461, 9.786, 2.214], [1.54, 10.813, 3.052], [9.392, 0.971, 1.422], [6.304, 10.601, 6.306], [10.194, 0.008, 3.655], [8.327, 4.07, 3.478], [4.201, 11.101, 10.656], [10.22, 5.555, 6.85], [4.771, 1.726, 1.366], [6.402, 10.833, 0.747], [8.154, 6.148, 10.699], [3.99, 9.024, 8.912], [3.755, 5.829, 4.642], [3.731, 10.725, 4.995], [9.921, 5.154, 1.547], [7.863, 5.938, 5.842], [1.279, 6.213, 5.638], [4.315, 0.405, 8.04], [8.624, 6.64, 3.282], [4.245, 6.763, 2.264], [0.43, 9.878, 9.869], [3.292, 1.762, 3.616], [1.779, 8.563, 1.766], [9.154, 10.194, 6.092], [3.217, 3.728, 1.879], [3.012, 4.817, 6.861], [4.726, 8.265, 4.486], [5.395, 3.363, 3.394], [9.513, 3.078, 11.144], [6.526, 2.182, 7.956], [0.001, 4.919, 10.294], [6.233, 6.098, 3.871], [5.378, 4.623, 7.963], [0.921, 1.467, 4.683], [3.329, 3.166, 8.872], [6.489, 10.425, 3.852], [3.707, 7.836, 0.162], [10.19, 7.666, 10.033], [5.606, 6.298, 10.992], [1.739, 5.824, 2.731], [11.028, 1.143, 10.516], [1.483, 7.492, 9.62], [1.795, 11.022, 0.454], [2.85, 1.973, 6.397], [10.289, 7.661, 5.255], [10.843, 9.97, 1.439], [0.685, 3.616, 1.249], [8.041, 4.349, 7.855], [0.624, 10.109, 5.464], [2.216, 5.66, 0.425], [7.857, 8.81, 10.216], [1.931, 0.691, 9.074], [4.188, 10.557, 2.092], [10.579, 5.206, 4.208], [11.127, 8.55, 7.687], [7.344, 8.337, 4.968], [6.777, 4.717, 1.348], [2.084, 3.823, 4.646], [3.197, 5.823, 9.193], [6.688, 3.977, 10.053]], "Si": [[8.651, 5.718, 7.241], [9.668, 10.792, 2.185], [0.135, 8.449, 9.229], [2.284, 2.266, 4.964], [3.784, 4.558, 8.228], [1.88, 4.597, 1.706], [4.729, 6.816, 3.893], [8.597, 7.439, 9.808], [9.551, 1.448, 11.09], [2.49, 5.206, 5.4], [6.673, 3.718, 8.44], [1.016, 0.12, 10.232], [4.846, 0.186, 0.887], [10.877, 6.196, 5.47], [10.584, 4.201, 0.405], [0.43, 11.18, 4.346], [7.655, 6.864, 4.55], [4.236, 2.704, 2.548], [6.872, 5.228, 11.073], [9.409, 5.203, 3.094], [4.56, 10.483, 9.216], [1.216, 10.017, 1.582], [5.091, 7.342, 0.893]]}}, "structure_relaxed_by_dft": {"cubic_cell_side_angstrom": 11.205, "positions_angstrom": {"Al": [[6.1, 0.548, 7.618], [6.704, 4.406, 3.024], [7.418, 10.458, 10.416], [7.7, 10.001, 5.287], [5.19, 9.879, 4.996], [6.766, 9.763, 2.235], [2.488, 7.03, 1.619], [2.977, 1.636, 8.083], [1.488, 5.722, 10.026], [3.263, 11.127, 3.446], [3.295, 7.628, 9.641], [10.534, 9.143, 6.174]], "O": [[8.442, 0.631, 10.24], [6.219, 10.646, 9.092], [6.127, 8.298, 1.559], [8.368, 6.972, 8.248], [8.459, 9.769, 2.179], [1.54, 10.799, 3.057], [9.373, 0.98, 1.428], [6.294, 10.593, 6.306], [10.186, 11.194, 3.649], [8.324, 4.067, 3.467], [4.197, 11.096, 10.651], [10.219, 5.557, 6.848], [4.761, 1.728, 1.362], [6.394, 10.822, 0.749], [8.153, 6.131, 10.692], [3.994, 9.02, 8.904], [3.759, 5.827, 4.637], [3.726, 10.72, 4.995], [9.916, 5.155, 1.54], [7.855, 5.934, 5.841], [1.284, 6.213, 5.637], [4.322, 0.418, 8.041], [8.618, 6.639, 3.278], [4.246, 6.75, 2.254], [0.449, 9.874, 9.872], [3.284, 1.757, 3.612], [1.784, 8.562, 1.754], [9.145, 10.178, 6.12], [3.214, 3.732, 1.882], [3.026, 4.815, 6.857], [4.729, 8.268, 4.461], [5.387, 3.36, 3.405], [9.495, 3.081, 11.135], [6.525, 2.18, 7.953], [0.004, 4.908, 10.277], [6.232, 6.093, 3.864], [5.385, 4.63, 7.971], [0.918, 1.463, 4.672], [3.329, 3.166, 8.872], [6.502, 10.413, 3.853], [3.696, 7.823, 0.155], [10.183, 7.673, 10.043], [5.603, 6.297, 10.967], [1.736, 5.831, 2.722], [11.019, 1.142, 10.526], [1.485, 7.488, 9.622], [1.805, 11.035, 0.462], [2.847, 1.973, 6.393], [10.287, 7.666, 5.254], [10.843, 9.984, 1.419], [0.68, 3.609, 1.244], [8.042, 4.352, 7.86], [0.624, 10.098, 5.466], [2.214, 5.651, 0.415], [7.836, 8.795, 10.216], [1.936, 0.705, 9.08], [4.18, 10.548, 2.095], [10.574, 5.209, 4.205], [11.119, 8.533, 7.691], [7.337, 8.332, 4.971], [6.753, 4.725, 1.356], [2.084, 3.824, 4.64], [3.191, 5.825, 9.182], [6.687, 3.958, 10.06]], "Si": [[8.648, 5.718, 7.24], [9.66, 10.784, 2.172], [0.14, 8.446, 9.235], [2.28, 2.265, 4.959], [3.79, 4.558, 8.229], [1.874, 4.596, 1.703], [4.728, 6.813, 3.88], [8.592, 7.431, 9.81], [9.537, 1.451, 11.086], [2.496, 5.204, 5.399], [6.675, 3.714, 8.443], [1.021, 0.13, 10.237], [4.839, 0.183, 0.89], [10.876, 6.2, 5.467], [10.573, 4.2, 0.398], [0.426, 11.167, 4.344], [7.647, 6.859, 4.547], [4.228, 2.704, 2.55], [6.865, 5.219, 11.068], [9.406, 5.204, 3.086], [4.558, 10.484, 9.211], [1.22, 10.018, 1.581], [5.086, 7.335, 0.884]]}}, "run_times": ["melt and quench on the learned potential PET-MAD-S 1.6, 3 runs (99 atoms): 3,892 to 4,091 s each on 4 vCPUs (AMD EPYC, Intel Xeon).", "r²SCAN+rVV10 relaxation in VASP, 6 runs (96 to 99 atoms): 202 to 366 s each on 16 vCPUs (AMD EPYC, Intel Xeon).", "r²SCAN response to a field in VASP, 4 runs (96 to 99 atoms): 764 to 1,531 s each on 16 vCPUs (AMD EPYC, Intel Xeon).", "r²SCAN+rVV10 force constants in VASP, 4 runs (96 to 99 atoms): 385 to 668 s each on 16 vCPUs (AMD EPYC, Intel Xeon).", "r²SCAN+rVV10 elastic constants in VASP, 6 runs (96 to 99 atoms): 527 to 1,109 s each on 16 vCPUs (AMD EPYC, Intel Xeon).", "HSE06 levels in VASP, 4 runs (96 to 99 atoms): 106 to 147 s each on 16 vCPUs (AMD EPYC, Intel Xeon).", "r²SCAN optical spectrum in VASP, 4 runs (96 to 99 atoms): 313 to 593 s each on 16 vCPUs (AMD EPYC, Intel Xeon).", "r²SCAN response to a field in VASP (again, by damped steps, as the Born charges had missed their sum rule) (99 atoms): 1,891 s on 16 vCPUs (AMD EPYC).", "melt and quench on the learned potential PET-MAD-S 1.6 (with VASP's single points, to correct its pressure), 3 runs (96 atoms): 5,797 to 6,787 s each on 4 vCPUs (AMD EPYC)."]}